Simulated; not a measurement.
{"material": "amorphous Al₃₂Hf₃₁Si₂₆Sc₁₁ oxide", "nominal_atomic_percent": {"Al": 11.49, "Hf": 11.13, "O": 64.09, "Sc": 3.95, "Si": 9.34}, "how_its_cells_were_made": "The learned potential PET-MAD-S 1.6 cooled 6 melts of about 101 atoms (starting temperature 4000 to 4400 K) at 89 to 98 K/ps, with its pressure corrected to DFT's, to 45% of their starting temperature, and then to 300 K in a few ps. VASP, in r²SCAN+rVV10 without spin, then relaxed each glass's atoms and volume at 0 K. Springs kept the hot anions from pairing. So fast a quench leaves more disorder than a real glass has, and the composition may really crystallise or unmix.", "cell": "Number 3 of 6. One cell's values scatter about the glass's.", "atoms_in_the_cell": {"Al": 12, "Hf": 12, "O": 66, "Sc": 4, "Si": 9}, "structure": {"method": "A learned potential's quench, last relaxed in r²SCAN+rVV10 by our DFT code.", "cubic_cell_side_angstrom": 10.79, "positions_angstrom": {"Al": [[1.22, 1.94, 9.6], [2.68, 9.93, 1.98], [5.05, 7.45, 6.97], [4.82, 4.5, 6.28], [3.35, 3.62, 8.45], [6.7, 6.74, 1.33], [5.57, 3.92, 10.2], [4.2, 1.1, 3.57], [1.58, 4.82, 6.2], [0.08, 2.99, 1.63], [5.87, 9.01, 9.07], [1.3, 1.24, 3.4]], "Hf": [[0.28, 8.88, 4.35], [8.53, 2.92, 10.08], [7.69, 10.3, 3.39], [5.12, 4.37, 2.5], [8.96, 7.61, 9.76], [4.44, 1.28, 0.16], [6.44, 2.31, 4.84], [1.72, 1.09, 6.33], [4.81, 1.09, 7.65], [9.88, 2.9, 5.55], [7.81, 4.95, 7.36], [0.24, 4.87, 8.97]], "O": [[7.41, 8.96, 9.87], [5.82, 5.68, 7.15], [9.26, 1.45, 6.74], [9.68, 9.94, 3.57], [5.62, 10.47, 1.02], [9.72, 4.97, 5.84], [10.26, 6.05, 10.34], [5.91, 5.27, 0.65], [8.54, 10.48, 1.4], [9.2, 5.9, 3.25], [10.06, 7.47, 5.21], [4.74, 3.1, 0.9], [0.26, 8.03, 2.47], [5.24, 2.79, 6.43], [8.13, 1.55, 3.64], [5.35, 10.71, 9.29], [9.89, 3.31, 3.53], [1.77, 9.66, 0.54], [4.78, 2.52, 9.16], [3.3, 7.82, 6.74], [1.78, 3.6, 9.19], [7.79, 3.4, 5.91], [1.46, 10.2, 3.17], [3.44, 10.47, 7.05], [3.22, 4.59, 6.88], [4.75, 2.74, 3.68], [1.31, 9.64, 6.1], [4.83, 7.64, 8.84], [5.41, 7.82, 0.64], [6.86, 2.01, 10.76], [8.8, 9.94, 7.64], [10.56, 8.76, 10.24], [7.78, 9.54, 5.2], [1.71, 2.9, 2.82], [0.67, 4.79, 1.83], [8.83, 1.02, 9.39], [5.4, 7.56, 5.23], [2.81, 1.1, 4.63], [2.98, 2.06, 7.54], [0.18, 1.21, 1.94], [0.92, 5.81, 7.48], [8.92, 3.22, 1.32], [3.28, 5.1, 2.41], [0.42, 0.84, 8.32], [0.9, 3.16, 6.43], [7.06, 3.67, 3.18], [8.31, 7.0, 0.78], [3.47, 0.74, 2.01], [10.72, 2.78, 10.55], [8.54, 6.6, 8.15], [2.63, 1.21, 10.26], [1.86, 9.11, 8.64], [5.8, 0.45, 4.0], [7.64, 6.21, 5.29], [6.6, 0.61, 6.68], [6.2, 6.25, 2.93], [2.15, 7.21, 10.42], [6.33, 8.89, 7.35], [5.3, 4.96, 4.68], [9.41, 3.86, 8.38], [0.29, 1.28, 4.86], [7.08, 4.13, 9.19], [1.59, 5.09, 4.46], [3.95, 8.91, 2.47], [6.7, 8.73, 2.6], [4.18, 4.85, 9.48]], "Sc": [[4.03, 6.59, 10.33], [10.51, 10.05, 1.64], [7.4, 0.07, 10.68], [10.21, 6.42, 1.67]], "Si": [[9.58, 0.57, 8.01], [8.46, 2.97, 2.85], [2.5, 9.11, 7.14], [1.43, 8.62, 10.12], [9.24, 6.14, 4.82], [7.41, 9.95, 6.68], [1.86, 4.54, 2.97], [6.17, 6.38, 4.55], [5.37, 9.03, 1.75]]}}, "density": {"method": "The volume that VASP's r²SCAN+rVV10 gave after the learned potential's quench.", "known_error": "It was 4% from the measured density (root mean square) in 45 oxide glasses and dense films.", "g_per_cm3": 5.23}, "thermal_conductivity": {"method": "Calculated by the harmonic theory of Allen and Feldman, in r²SCAN+rVV10 without spin, by our plane-wave PAW DFT code. That relaxed the cell's atoms again at its volume, to 0.003 eV/Å, and found its force constants by perturbation theory, at 500 eV and Γ. They were interpolated to 4×4×4 wavevectors, with the long-ranged forces of the Born charges. A mode's diffusivity sums its couplings to the others by the heat flux, and we gave that sum's delta function a Gaussian's standard deviation of 1.3 meV, which is four spacings of the lower half of the modes. The modes have Bose–Einstein statistics, and the structure is frozen at every temperature. Anharmonicity, the long free paths of sound waves, any electrons' heat and a film's interfaces are left out.", "known_error": "It usually reads low, and it failed its check on films. For about 55 bulk oxide glasses at room temperature, it gave a median 0.8 of the measured value, and 0.65 to 1.1 for eight in ten. About a quarter of those were measured as diffusivities, which we multiplied by our own heat capacities. For 19 oxide and nitride films the median was 0.8 too, but that range was 0.5 to 1.6, and it predicted the changes between one laboratory's films no better than assuming none. In–Zn and In–Ga–Zn oxides read 0.45 to 0.75, and no oxide of Hf or Zr could be checked. Other temperatures are nearly unchecked, and the cold values can be much lower still, as Si₃N₄'s was at 100 K.", "at_300_k_w_per_m_k": 0.822, "along_x_y_and_z_at_300_k_w_per_m_k": [0.901, 0.727, 0.837], "by_temperature_w_per_m_k": {"100 K": 0.369, "150 K": 0.535, "200 K": 0.66, "250 K": 0.753, "300 K": 0.822, "400 K": 0.913, "500 K": 0.966, "600 K": 0.999}}, "dielectric_response": {"method": "Perturbation theory in r²SCAN+rVV10 by our DFT code, on a shifted 2×2×2 mesh, with the ions' part from the harmonic modes at Γ. One soft mode can dominate that part in a cell.", "known_error": "These weren't themselves checked against measurements. In 356 oxide cells both constants were a median 2% above those of a method in VASP, whose static constant erred by about 25% against measured oxides. That one was 1.6 to 1.8 times too high for five of nine films with much La or Zr, and only 0.4 to 0.6 of the four highest measured constants, those of Nb₂O₅, SrTa₂O₆, LaLuO₃ and a bismuth borate.", "electronic_dielectric_constant": 3.28, "static_dielectric_constant": 10.2, "mean_born_charges_e": {"Al": 2.93, "Hf": 4.59, "O": -2.04, "Sc": 3.53, "Si": 3.4}}, "run_times": ["r²SCAN+rVV10 relaxation, perturbation theory with a field and Allen–Feldman sums in our DFT code (103 atoms): 584 s on 16 vCPUs (AMD EPYC)."]}